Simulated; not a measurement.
{"formula": "Cs2KPaSe4", "space_group": "P2/m", "property": "spin–orbit splittings at the band edges", "method": {"name": "r²SCAN with spin–orbit coupling", "program": "dft", "known_error": "In our tests on 11 semiconductors with no atom heavier than tellurium, r²SCAN's split-off energies were typically 5% under the measured ones (in Carrier and Wei, arXiv:cond-mat/0403409), while its gaps are usually too narrow, and its spin splittings have had only one test against measurement (Sakano et al., arXiv:1205.3005)."}, "notes": ["The bands, and so the gap, were made self-consistent with spin–orbit coupling, with no atom moved.", "The crystal has an inversion, which with time reversal keeps every level twofold, so no band's spins are split.", "Coordinates of k are in the reciprocal axes of the conventional cell.", "The remaining notes are on the crystal's structure and ground state.", "Few compounds of Pa have been made, so a missing competing phase is likelier than usual.", "The gap in r²SCAN+rVV10 is typically 20 to 30% too narrow, by our tests.", "With spin–orbit coupling a gap in r²SCAN+rVV10 is usually too narrow, so it needn't be nearer the real one than the gap without."], "structure": {"cell": {"a": 7.917, "b": 4.377, "c": 8.568, "beta": 106.81}, "sites": [["Cs", "1a", 0, 0, 0], ["Cs", "1e", 0.5, 0.5, 0], ["K", "1f", 0, 0.5, 0.5], ["Pa", "1g", 0.5, 0, 0.5], ["Se", "2m", 0.2839, 0, 0.6907], ["Se", "2n", 0.3032, 0.5, 0.3151]], "relaxed_in": "r²SCAN+rVV10", "starting_structure": "a calculated one from the Alexandria database"}, "values": {"r²SCAN_gap_without_the_coupling_eV": 1.39, "r²SCAN_gap_with_the_coupling_eV": 1.12, "valence_top_at": "zone-boundary point k = (0.5, 0, −0.5)", "conduction_bottom_at": "zone-boundary point k = (0.5, 0.5, 0)", "valence_spin_splitting_meV": 0, "valence_spin_splitting_coefficient_α_eV_Å": 0, "conduction_spin_splitting_meV": 0, "conduction_spin_splitting_coefficient_α_eV_Å": 0}, "ground_state": {"method": "r²SCAN+rVV10", "program": "dft", "energy_above_hull_meV_per_atom": 0, "magnetic_order": "none"}, "notes_on_the_results": {"notes": ["Without the coupling, the conduction edge at the zone-boundary point k = (0.5, 0.5, 0) has three levels within 207 meV. With it, the second pair of levels there lies 406 meV higher than the first, and the third 668 meV higher. The closest fit to one threefold level has a split-off energy of 511 meV. That doesn't count as a value, since they may be unrelated f levels of Pa.", "Without the coupling, the valence edge isn't a threefold level that lies clear of the other bands, so it gets no split-off energy."]}, "run_times": {"this_property": ["r²SCAN single point, 2 runs (8 atoms): 11 s (36 k-points) and 20 s (140 k-points) on 4 vCPUs (Intel Xeon).", "r²SCAN single point with band energies (8 atoms, 36 k-points, bands at 98 k-points): 6 s on 16 vCPUs (Intel Xeon).", "r²SCAN single point with band energies, 2 runs (8 atoms, 36 k-points): 19 s (bands at 22 k-points) and 20 s (bands at 33 k-points) on 4 vCPUs (Intel Xeon).", "r²SCAN+SOC single point with band energies (8 atoms, 36 k-points, with a search for the band edges over many further k-points): 11 s on 16 vCPUs (Intel Xeon).", "Together these used 9.2 vCPU-minutes."]}}